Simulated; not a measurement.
{"formula": "CuMg2IrO6", "space_group": "P1", "property": "relaxed structure and formation energy", "method": {"name": "r²SCAN", "program": "dft", "known_error": "On oxides and halides in our tests, it missed measured formation enthalpies by 0.07 eV per atom and volumes by 1% on average. Its competing phases and elements may have used any of our builds. Put on one zero, their energies agreed within 0.13 meV per atom in nine of ten, but about one magnetic run in fifty ended in another state."}, "notes": ["A learned potential took the relaxation's first steps, and DFT finished it. No distortion of lower symmetry was looked for, except any that an order of spins or orbitals brings, so the crystal may be unstable against one.", "The values with spin–orbit coupling rest on a further run, with no atom moved and the spins started along c. All the others leave it out.", "The hull is built from a list of measured and predicted phases of these elements, in the same method. Most of those were relaxed by a learned potential and then loosely by DFT, which in a few left the potential's cell as it was.", "In our tests the cohesive energies of 22 transition metals missed by 0.4 eV per atom on average, and a compound carries its elements' errors in proportion.", "A label such as Mg1 counts that element's sites, in the structure's order.", "The formation energy is relative to fcc Cu, hcp Mg, fcc Ir and O₂ molecules.", "Its gap is called direct or indirect in the zone of the magnetic cell, which is twice as large as the crystal's primitive cell and folds its bands.", "Its two gaps alone don't show whether spin–orbit coupling has inverted the bands.", "With spin–orbit coupling a gap in r²SCAN is usually too narrow, unless the bands are inverted, so it needn't be nearer the real one than the gap without.", "The magnetic orders were compared without spin–orbit coupling, which is strong on Ir, and can change which is lowest.", "r²SCAN can choose the wrong magnetic order, or give one to a crystal that really has none."], "caution": "Some of these results are doubtful; see the notes after them.", "structure": {"cell": {"a": 5.017, "b": 5.126, "c": 5.34, "alpha": 62.77, "beta": 89.77, "gamma": 61.2}, "sites": [["Cu", "1a", 0, 0, 0], ["Mg", "1a", 0.2105, 0.5738, 0.6245], ["Mg", "1a", 0.7255, 0.5607, 0.1397], ["Ir", "1a", 0.5142, 0.9728, 0.5299], ["O", "1a", 0.1367, 0.0785, 0.3122], ["O", "1a", 0.3001, 0.0855, 0.8087], ["O", "1a", 0.4283, 0.4325, 0.3337], ["O", "1a", 0.6041, 0.507, 0.7991], ["O", "1a", 0.7914, 0.8103, 0.312], ["O", "1a", 0.9023, 0.7992, 0.8108]], "relaxed_in": "r²SCAN", "before_relaxation": {"source": "a calculated one from the Alexandria database", "space_group": "R3", "cell": {"a": 5.155, "c": 13.797}, "sites": [["Cu", "3a", 0, 0, 0], ["Mg", "3a", 0, 0, 0.209], ["Mg", "3a", 0, 0, 0.715], ["Ir", "3a", 0, 0, 0.5117], ["O", "9b", 0.006, 0.7062, 0.6042], ["O", "9b", 0.0097, 0.3678, 0.7752]]}}, "values": {"formation_energy_eV_per_atom": -1.609, "energy_above_hull_meV_per_atom": 46, "cohesive_energy_eV_per_atom": 4.76, "band_gap_eV": 0.4, "gap_is_direct": false, "least_direct_gap_eV": 0.49, "density_g_per_cm3": 6.47, "volume_Å3_per_atom": 10.28, "magnetic_order": "antiferromagnetic", "kind_of_order_is_decided_in_this_method": false, "net_moment_μB_per_formula_unit": 0.0, "formation_energy_with_spin_orbit_eV_per_atom": -1.618, "band_gap_with_spin_orbit_eV": 0.16, "dimensions_of_bonding": 3, "is_polar": true, "nearest_neighbours_Å": {"Ir–O": 1.9, "Cu–O": 1.93, "Mg–O": 1.99}, "neighbours": {"Cu": "6 O (5 at 1.93 to 2.08 and 1 at 2.35 Å) [CuO₆ octahedron, uneven bonds, angles 78 to 103°]", "Mg1 and Mg2": "6 O at 1.99 to 2.25 Å [MgO₆ octahedron, uneven bonds, angles 74 to 107°]", "Ir": "6 O at 1.90 to 1.99 Å [IrO₆ octahedron, angles 82 to 97°]", "O1, O2, O4, O5 and O6": "1 Ir at 1.92 to 1.99 Å, 2 Mg at 1.99 to 2.25 Å and 1 Cu at 1.93 to 2.08 Å", "O3": "1 Ir at 1.90 Å, 2 Mg at 2.01 and 2.09 Å and 1 Cu at 2.35 Å"}, "shortest_distances_of_other_pairs_Å": {"Mg–Ir": 2.79, "Cu–Mg": 2.85, "Cu–Ir": 3.59, "Mg–Mg": 3.6}, "lowest_mixture_of_other_formulas": [{"formula": "MgIr2O6", "space_group": "P4_2/mnm", "share_of_atoms": 0.45, "formation_energy_eV_per_atom": -1.348, "structure_is_by_analogy": true}, {"formula": "MgO", "space_group": "Fm-3m", "share_of_atoms": 0.3, "formation_energy_eV_per_atom": -2.973, "structure_is_from": "the Materials Project"}, {"formula": "Cu3O4", "space_group": "P2_1/c", "share_of_atoms": 0.233, "formation_energy_eV_per_atom": -0.668, "structure_is_by_analogy": true}, {"formula": "O2", "space_group": "C2/m", "share_of_atoms": 0.017, "formation_energy_eV_per_atom": -0.028, "structure_is_from": "the Materials Project"}], "energy_above_that_mixture_meV_per_atom": 46}, "notes_on_the_results": {"notes": ["The crystal's relaxation began in space group R3 with 10 atoms in the primitive cell, and didn't keep that symmetry.", "Through its 6 O, Cu shares a face with 1 Mg, edges with 3 Mg, and corners with 3 Mg and 6 Ir. Through its 6 O, Mg1 shares a face with 1 Cu, edges with 3 Ir, and corners with 3 Cu and 6 Mg (Mg–O–Mg 122 to 133°). Through its 6 O, Mg2 shares a face with 1 Ir, edges with 3 Cu, and corners with 6 Mg (Mg–O–Mg 122 to 133°) and 3 Ir. Through its 6 O, Ir shares a face with 1 Mg, edges with 3 Mg, and corners with 6 Cu and 3 Mg.", "Another structure of this formula, one from the Materials Project in space group P2_1/c, lies 1 meV per atom above the crystal, which counts as a tie, and has nearly the same volume.", "The magnetic order is undecided, since the states that were compared may fill their orbitals differently.", "Against the structure on which the magnetic orders were first compared, the lowest one's relaxation strains the crystal by up to 3.5% and shifts atoms by up to 0.11 Å.", "Without a U, the gap in r²SCAN of a compound with moments on an open d shell can be several times too narrow."]}, "run_times": {"relaxation_and_ground_state": ["The learned potential PET-MAD, first guess at the structure, which DFT may not use (10 atoms): 12 s on 4 vCPUs (AMD EPYC).", "r²SCAN single point, 4 runs (10 atoms): from 10 s (6×6×6 k-mesh, light settings) to 22 s (6×6×6 k-mesh, spin-polarised, light settings) on 4 vCPUs (AMD EPYC), summing to 65 s.", "r²SCAN single point, 8 runs (spin-polarised): from 7 s (20 atoms, 108 k-points, light settings) to 40 s (20 atoms, 192 k-points) on 16 vCPUs (AMD EPYC), summing to 2.4 min.", "r²SCAN relaxation, 2 runs (spin-polarised): 23 s (10 atoms, 432 k-points, 6 steps) and 32 s (20 atoms, 90 k-points, 7 steps) on 16 vCPUs (AMD EPYC).", "r²SCAN single point (20 atoms, 108 k-points, spin-polarised, light settings): 66 s on 16 vCPUs (AMD EPYC).", "r²SCAN single point with band energies, 4 runs (20 atoms, spin-polarised): from 20 s (60 k-points, bands at 15 k-points) to 79 s (192 k-points, bands at 305 k-points) on 16 vCPUs, summing to 3.5 min.", "r²SCAN+SOC single point with band energies, 2 runs (20 atoms, 60 k-points): 65 s (with a search for the band edges over many further k-points) and 82 s (bands at 15 k-points) on 16 vCPUs.", "Together these used 2.9 vCPU-hours."]}}